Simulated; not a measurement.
{"formula": "Ca2MnNbO6", "space_group": "P2_1/c", "property": "effective masses", "method": {"name": "r²SCAN+U without spin–orbit coupling or phonons, as the bare bands' conductivity masses, averaged over each edge's carriers at 300 K", "program": "The DFT code and BoltzTraP2 26.3.1", "known_error": "We have no test on magnets, whose masses depend strongly on the functional and the U."}, "notes": ["A carrier's mass is the harmonic mean over directions.", "The distance to the next band is the least at one k-point, among the states within 0.1 eV of the edge.", "The masses are averaged over magnetic domains.", "The moments are held in their order, which a real crystal may have lost at 300 K. Another order, even of nearly the same energy, can halve or double a heavy mass.", "Values are capped at 50 mₑ. A heavier mass is only rough, and the interpolation's noise can make it far too light.", "These masses can depend strongly on the U, and with the same U two codes differed by a quarter in one of our tests. Real carriers in such a crystal may hop as small polarons, which are left out.", "The remaining notes are on the crystal's structure and ground state.", "In our tests on oxides, the gap in r²SCAN with a U missed measured ones by 0.5 eV on average, and was about as often too wide as too narrow.", "r²SCAN+U can choose the wrong magnetic order, or give one to a crystal that really has none."], "caution": "Some of these results are doubtful; see the notes after them.", "structure": {"cell": {"a": 5.481, "b": 5.642, "c": 9.29, "beta": 125.74}, "sites": [["Ca", "4e", 0.2592, 0.0517, 0.7498], ["Mn", "2a", 0, 0, 0], ["Nb", "2d", 0.5, 0, 0.5], ["O", "4e", 0.1553, 0.0274, 0.2427], ["O", "4e", 0.254, 0.6952, 0.0457], ["O", "4e", 0.3516, 0.2104, 0.0462]], "relaxed_in": "r²SCAN+U (U = 1.7 eV on Mn)", "starting_structure": "a calculated one from the Alexandria database"}, "values": {"electron_mass_mₑ": 0.64, "electron_masses_by_direction_mₑ": {"at 2° from the normal to the ab plane": 0.4, "along b": 0.87, "at 2° from a": 0.93}, "electron_density_of_states_mass_mₑ": 0.66, "effective_density_of_conduction_states_at_300_K_per_cm3": 1.4e+19, "distance_to_the_next_conduction_band_of_its_spin_eV": 0.34, "hole_mass_mₑ": 0.91, "hole_masses_by_direction_mₑ": {"along b": 0.58, "along a": 0.64, "normal to the ab plane": "over 50"}, "hole_density_of_states_mass_mₑ": 2.7, "effective_density_of_valence_states_at_300_K_per_cm3": 1.1e+20, "distance_to_the_next_valence_band_of_its_spin_eV": 0.0}, "ground_state": {"method": "r²SCAN+U", "program": "dft", "energy_above_hull_meV_per_atom": 7, "magnetic_order": "antiferromagnetic"}, "notes_on_the_results": {"notes": ["Holes: 0.58 mₑ along b, 0.64 along a and 240 normal to the ab plane, with a harmonic mean of 0.91. Their density-of-states mass, with all bands and valleys, is 2.71 mₑ. At the edge's own wavevector, the next band of its spin lies 0.02 eV lower. Among the states within 0.1 eV of the edge, that vertical distance falls to zero.", "The gap of these bands, 0.38 eV, is well under HSE06's, 1.72, but HSE06 can overstate the gaps of such compounds, so either may be the nearer.", "The real crystal may be a metal, without these band edges.", "The magnetic cell is twice as large as the crystal's primitive cell. That folds the bands, so the next band can be the same one, brought from another wavevector."]}, "run_times": {"this_property": ["r²SCAN+U single point with band energies, 5 runs (40 atoms, 96 k-points, spin-polarised): from 59 s (bands at 61 k-points) to 4.3 min (bands at 320 k-points) on 16 vCPUs (AMD EPYC), summing to 13 min.", "BoltzTraP2, band interpolation and Boltzmann transport (40 atoms, 8 bands, 585 irreducible k-points): 6 s on 4 vCPUs (Intel Xeon).", "Together these used 3.6 vCPU-hours."]}}